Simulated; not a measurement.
{"step": "Mo(C6H6)* → Mo(cyclo[CCHCHCHCHCH])* + H*", "abbreviations": {"C6H6": "benzene, C6H6"}, "face": "tetragonal MoSi₂(110)", "about": "Part of a network of reactions for the thermal atomic layer deposition of MoSi2 on itself. The slab was cut from the crystal at rev-vdW-DF2's lattice (a = 3.215, c = 7.867 Å), and is 6.8 Å thick, with its lowest 50% of atoms held and Mo and Si outermost. In rev-vdW-DF2 its surface energy is 8% above that of the lowest face that was tried, (112), at chemical potentials midway between those of the film's equilibria with its two neighbouring solids. In rev-vdW-DF2's tests of this slab with Cl, CO and an adatom, a finer k-mesh than the energies' moved an energy of adsorption by up to 0.005 eV (0.2%), a wider cell (where the site was the same) by 0.007 eV (0.3%), and more held layers by 0.04 eV (2.1%), where the percentages are of those energies' mean size. The film is taken to be this form of the crystal, though it may grow in another, or be amorphous.", "method": "Plane-wave PAW DFT in our DFT code. rev-vdW-DF2 made the structures and vibrations, from starts that learned potentials proposed, and r²SCAN+rVV10, optB88-vdW and RPBE are single points on those structures. optB88-vdW is close kin to rev-vdW-DF2, so their agreement shows little, and RPBE has no dispersion, so it binds large fragments too weakly. A star marks what is adsorbed. Each fragment is alone in its cell on a clean face, where a film that grows is crowded and rough. Energies are electronic, with no zero-point energy unless they say so. The slab is Mo28Si56, with its lowest 42 atoms held, in a cell of 1.25 nm² by 25 Å, with a dipole correction. Its k-mesh is 2×2 shifted for structures and 3×3 for energies, which are extrapolated from a Gaussian smearing of 0.2 eV. Each energy had a search for lower electronic states. rev-vdW-DF2's also tested for a magnet, and the other methods have spin only where it found one. Wavenumbers are with the slab held still, so by the reduced mass the stretch of a bond to one of its atoms is too low, by up to about half where that atom is much the lighter. Reactants and products are each at their lowest found, and apart, from runs that aren't among those timed here. Atoms count as bonded within 1.22 times the sum of their covalent radii plus 0.1 Å, and hollows of different stacking aren't told apart.", "search": "The learned potential PET-MAD began 18 scans and 40 guesses with the bonds half made, and refined the lowest, which it also tried at 24 other places. Another learned potential climbed from 32 copies of the lowest tops. DFT tried 2 of the lowest paths, and a lower one may exist. Moves between sites and conformers are taken to be faster than the step. One calculator jumped between all these structures, which is the likely cause of any warning on its trajectory's energy.", "known_errors": ["Against 15 barriers of small molecules on Ru, Rh, Ir and NiAl, derived from measurements (three are those of functionals that match molecular beams, one of them RPBE), the mean absolute error was 0.41 eV (46% of the mean size) in rev-vdW-DF2, 0.50 (55%) in r²SCAN+rVV10, 0.35 (39%) in optB88-vdW and 0.16 (18%) in RPBE. On average rev-vdW-DF2 put the 7 from the gas 0.56 eV (77%) too low, the 5 splittings on the surface 0.29 eV (31%) too low and the 3 recombinations 0.28 eV (22%) too high. In rev-vdW-DF2, 29 differences between them of over 0.2 eV (0.87 on average) were 58% off, and 86% had the right sign. So rev-vdW-DF2 missed our pass mark (0.2 eV and 25%, with differences under 50% off and 85% right in sign). RPBE met it. Trends between faces are barely tested. No measured case had a halogen, a precursor or a large ligand, or was on Mo or a silicide.", "In all 26 whole reactions that were checked against tabulated enthalpies (of metal halides, carbonyls and RuO₄), all four methods put the way from the gaseous precursor to the film too far uphill, by a mean 1.6 to 1.9 eV a molecule (47% to 57% of the mean size). Their spread doesn't show this error, and how it's shared among the steps is unknown.", "A random 162 steps were searched again on PET-MAD alone, about three times as hard and from another seed. In rev-vdW-DF2 its top was over 0.1 eV lower (about 14% of a typical barrier) in 24, and that much higher in 11. Only 10 of the lower ones were converged saddles that lead to the products, and those were at most 0.5 eV lower.", "As a test of the program alone, VASP made r²SCAN+rVV10 single points on the same structures for 1099 steps of smaller fragments without spin. Its barriers differed from our DFT code's by a mean 0.004 eV (0.6% of their mean size), and by at most 0.03."], "outcome": "The top is a saddle that was converged on DFT's forces, with a negative curvature along its mode. DFT relaxations from its two sides gave the structures before and after it. Those could stop at 0.05 eV/Å, so either may be a shelf and no true minimum.", "top_above_the_reactants_eV": {"rev-vdW-DF2": 1.02, "r²SCAN+rVV10": 1.11, "optB88-vdW": 1.13, "RPBE": 1.29, "range": "0.27 eV, 24% of their mean size (0.11 eV without RPBE)"}, "reaction_energy_eV": {"rev-vdW-DF2": 0.5, "r²SCAN+rVV10": 0.57, "optB88-vdW": 0.53, "RPBE": 0.75, "range": "0.25 eV, 43% of their mean size (0.07 eV without RPBE)", "signs": "agree"}, "rates": {"about": "By transition-state theory, at kT/h over the highest in free energy of the top and the two sides, with no tunnelling, diffusion or count of equivalent paths. Where two fragments meet, a constant is per site, and is to be multiplied by both coverages. The adsorbate's atoms vibrate harmonically on a rigid slab, with imaginary modes and those under 50 cm⁻¹ raised to that, which understates the entropy of what is loosely bound.", "°C": [200, 300, 400], "forward": {"rev-vdW-DF2_zero_point_change_to_the_top_eV": -0.17, "rev-vdW-DF2_prefactor_over_the_top_at_300_°C_per_s": "1.0e+12", "log10_rate_constant_per_s": {"rev-vdW-DF2": [2.9, 4.5, 5.7], "r²SCAN+rVV10": [2.0, 3.8, 5.0], "optB88-vdW": [1.7, 3.6, 4.9], "RPBE": [0.0, 2.2, 3.7], "range": [2.9, 2.3, 2.0], "range_without_RPBE": [1.2, 0.9, 0.8]}}, "backward": {"rev-vdW-DF2_zero_point_change_to_the_top_eV": -0.01, "rev-vdW-DF2_prefactor_over_the_top_at_300_°C_per_s": "3.7e+12", "log10_rate_constant_per_s": {"rev-vdW-DF2": [7.0, 8.0, 8.7], "r²SCAN+rVV10": [6.9, 7.9, 8.6], "optB88-vdW": [6.2, 7.3, 8.1], "RPBE": [6.9, 7.9, 8.6], "range": [0.8, 0.7, 0.6], "range_without_RPBE": [0.8, 0.7, 0.6]}}}, "in_rev-vdW-DF2": {"apart": {"Mo(C6H6)*": "Mo to 1 Mo and 3 Si", "Mo(cyclo[CCHCHCHCHCH])*": "Mo to 2 Mo and 2 Si; C to 1 Mo", "H*": "H to 1 Mo"}, "along_the_path": {"before": {"eV_against_the_top_on_the_structures_mesh": -1.02, "parting_C2–H3_Å": 1.09, "bonded": "Mo to 1 Mo and 3 Si"}, "top": {"eV_against_the_top_on_the_structures_mesh": 0.0, "parting_C2–H3_Å": 1.71, "bonded": "Mo to 2 Mo and 2 Si; C to 1 Mo; H to 1 Mo"}, "after": {"eV_against_the_top_on_the_structures_mesh": -0.16, "parting_C2–H3_Å": 2.25, "bonded": "Mo to 2 Mo and 2 Si; C to 1 Mo; H to 1 Mo and 1 Si"}}, "at_the_top": {"bonds_to_the_slab_Å": {"Mo1–Si(s)": [2.4, 2.44], "Mo1–Mo(s)": [2.63, 3.12], "C2–Mo(s)": [2.25], "H3–Mo(s)": [1.79]}, "own_bonds_Å": {"Mo1–C2": 2.19, "Mo1–C4": 2.32, "C2–C4": 1.45, "Mo1–C6": 2.4, "C4–C6": 1.41, "Mo1–C8": 2.35, "C6–C8": 1.42, "Mo1–C10": 2.39, "C8–C10": 1.42, "Mo1–C12": 2.35, "C2–C12": 1.45, "C10–C12": 1.41}, "bader_charge_e": -0.23, "bader_charges_e": {"Mo1": 0.53, "C2": -0.34, "C4": -0.1, "C6": -0.09, "C8": -0.14, "C10": -0.09, "C12": -0.09}, "work_function_eV": {"clean": 4.45, "with_it": 3.83}, "d_band_centre_of_the_bonded_atoms_when_clean_eV": -0.11, "largest_move_of_a_slab_atom_Å": 0.27, "wavenumbers_cm-1": "891i 86 98 119 174 177 210 283 321 326 421 474 542 585 602 627 755 826 844 895 916 945 969 984 1032 1119 1138 1233 1315 1382 1384 1437 1466 1618 3046 3072 3085 3090 3115", "structure_Å": "Mo1 0.00 0.00 1.81; C2 -2.01 -0.75 2.25; H3 -3.23 -1.61 1.44; C4 -1.13 -1.75 2.83; H5 -1.19 -2.78 2.48; C6 -0.13 -1.39 3.75; H7 0.59 -2.14 4.07; C8 0.02 -0.03 4.15; H9 0.86 0.26 4.78; C10 -0.98 0.91 3.79; H11 -0.92 1.94 4.15; C12 -2.01 0.55 2.90; H13 -2.73 1.30 2.60; Si(s) -0.84 1.51 0.08; Si(s) 0.07 -1.48 -0.08; Mo(s) -2.47 -0.76 0.05; Mo(s) 1.70 0.76 -0.05"}}, "run_times": ["a search for a fragment's poses with the learned potential PET-MAD (97 atoms): 821 s on 16 vCPUs (Intel Xeon).", "a search for a step's saddles with the learned potential PET-MAD (97 atoms): 1,232 s on 16 vCPUs (Intel Xeon).", "rev-vdW-DF2 search for a saddle and its ends in our DFT code, with the learned potential PET-MAD choosing the steps (97 atoms): 599 s on 16 vCPUs (AMD EPYC).", "rev-vdW-DF2 relaxation of a slab in our DFT code (84 atoms): 23 s on 16 vCPUs (AMD EPYC).", "rev-vdW-DF2 single point on a slab in our DFT code, with a search for lower electronic states, 3 runs (84 to 97 atoms): 23 to 403 s each on 16 vCPUs (AMD EPYC).", "r²SCAN+rVV10 single point on a slab in our DFT code, with a search for lower electronic states, 2 runs (84 to 97 atoms): 89 to 144 s each on 16 vCPUs (AMD EPYC).", "optB88-vdW single point on a slab in our DFT code, with a search for lower electronic states, 2 runs (84 to 97 atoms): 34 to 126 s each on 16 vCPUs (AMD EPYC, Intel Xeon).", "RPBE single point on a slab in our DFT code, with a search for lower electronic states, 2 runs (84 to 97 atoms): 37 to 44 s each on 16 vCPUs (AMD EPYC, Intel Xeon).", "searches for saddles and their ends with a learned potential, and not DFT (97 atoms): 17 s on one shared H100.", "rev-vdW-DF2 force constants of an adsorbate by finite differences in our DFT code, 3 runs (97 atoms): 291 to 354 s each on 16 vCPUs (AMD EPYC)."]}